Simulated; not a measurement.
{"formula": "Ga4SiO8", "space_group": "C2/m", "property": "point defect", "of": {"defect": "Ga on Si's site"}, "method": {"name": "r²SCAN supercell at one k-point, searched from several starting structures in PBEsol, relaxed in VASP, given its energies by single points in our DFT code, corrected for its size, and set against HSE06's band edges", "program": "VASP 6.6.1 for the supercells' structures, with our DFT code for their energies, our DFT code for the band edges and the permittivity, and pydefect 0.10.1 for the correction", "known_error": "This sort of defect wasn't checked systematically, but donors' levels deeper than 0.1 eV were 0.4 eV from measured ones on average, and anion vacancies' 0.6 eV, and localised holes were up to 0.8 eV too deep; formation energies were 0.5 eV off for Schottky and Frenkel pairs, nearly all in halides, and a like calculation of neutral oxygen vacancies was 0.8 eV off. All those tests but the oxygen vacancies' had VASP's energies for the supercells, and not our DFT code's. The cells weren't relaxed again in our DFT code, which would usually change the energies only slightly. A capture's relaxation and emission peak are more sensitive to that."}, "notes": ["Charges from +1 to −1 were calculated, in a supercell of 78 atoms whose images lie 9.6 Å apart. There, at one mean-value k-point, away from Γ, VASP relaxed nine defect structures with PBEsol, and then, with r²SCAN, the best at each charge that the defect held. A relaxation stops, often at its first step in the second functional, once it is predicted to gain under 4 meV more in the first or 8 meV in the second, and that gain is counted. One that runs out of steps may have up to 50 meV left. The size correction (after Kumagai and Oba) uses a static permittivity of 8.8 to 12.5 by axis.", "The remaining notes are on the crystal's structure and ground state.", "The gap in r²SCAN is typically 20 to 30% too narrow, by our tests."], "caution": "Some of these results are doubtful; see the notes after them.", "structure": {"cell": {"a": 12.291, "b": 2.942, "c": 9.311, "beta": 126.2}, "sites": [["Ga", "4i", 0.2435, 0, 0.6434], ["Ga", "4i", 0.461, 0, 0.2774], ["Si", "2a", 0, 0, 0], ["O", "4i", 0.1156, 0, 0.7031], ["O", "4i", 0.1523, 0, 0.2066], ["O", "4i", 0.3544, 0, 0.5367], ["O", "4i", 0.4447, 0, 0.0681]], "relaxed_in": "r²SCAN", "starting_structure": "a calculated one from the Alexandria database"}, "values": {"host_band_gap_eV": 4.59, "stable_charges": [0, -1], "further_charges_may_be_stable": true, "transition_levels": [{"charges": "0/-1", "above_valence_band_eV": 1.26, "below_conduction_band_eV": 3.34, "kind": "hole localised at the defect"}], "formation_energy_with_fermi_level_at_valence_band_top_eV": {"+1": null, "0": 0.66, "-1": 1.91}, "formation_energy_with_fermi_level_in_mid_gap_eV": -0.38, "growth_for_these_energies": {"favours_the_defect": "most", "chemical_potentials_from_elements_at_0_K_eV": {"Ga": -3.57, "Si": -6.86}, "in_equilibrium_with": ["the phases into which the crystal would decompose, in its place", "O₂ gas at 1000 K and 1 bar", "solid Ga₂O₃ from the Materials Project", "solid SiO₂ from the Materials Project"]}, "opposite_growth": {"chemical_potentials_from_elements_at_0_K_eV": {"Ga": -0.18, "Si": -2.35}, "in_equilibrium_with": ["the phases into which the crystal would decompose, in its place", "solid Ga₂O₃ from the Materials Project", "solid SiO₂ from the Materials Project", "solid GaO from our own calculations"], "adds_to_formation_energy_eV": 1.13}, "unpaired_electrons": {"0": 1, "-1": 0}, "capture_of_a_carrier": {"charge_before": 0, "captures": "electron", "zero_phonon_line_eV": 3.34, "relaxation_energy_eV": 1.34, "mean_phonon_energy_meV": 68, "huang_rhys_factor": 19.7, "classical_barrier_to_nonradiative_capture_eV": 0.75, "emission_peak_if_radiative_eV": 2.0, "emission_width_at_300_K_eV": 0.76}}, "ground_state": {"method": "r²SCAN", "program": "our DFT code", "energy_above_hull_meV_per_atom": 65, "magnetic_order": "none"}, "notes_on_the_results": {"notes": ["Aligned by the mean electrostatic potential, HSE06's valence-band top lies 0.88 eV below r²SCAN's, and its conduction-band bottom 0.33 eV above r²SCAN's, whose gap is 3.38 eV with the supercell's settings. Unless it is said below, a deep level stays put while those edges move, so its depth changes by that edge's shift.", "The formation energies and levels are from single points in our DFT code with r²SCAN, at the same k-point, on the structures that VASP relaxed: the perfect cell's and the defect's at charges of +1, 0 and −1, and also as the trapped hole distorts it. The elements' energies are our DFT code's too, as the chemical potentials are. The structures, the spins, the orbitals that decide which states count and the relaxation that follows a capture are VASP's. So are r²SCAN's own gap and band edges above, and the energy by which the perfect crystal traps a carrier, which therefore compares only roughly with the energies here.", "At the level (0/−1) the hole is localised on a single O (one with 2 Ga and 1 Si neighbours). Its energy is taken from the orbital that it empties, in the distorted cell with that orbital filled, since r²SCAN would spread it out, and moves with the valence-band top from r²SCAN to HSE06. It isn't known whether the defect can turn positive, since no starting structure put a second hole into the first one's distortion.", "At a charge of −1, it has 6 O at 1.84 to 2.08 Å, where Si had 6 O at 1.72 to 1.88 Å. At a charge of 0 the defect has the localised hole. 64% of its orbital is on one O, with 22% on another O nearby. The first O's bond to Si, of 1.79 Å, lengthens by 0.03 Å, and its 2 bonds to Ga, of 1.81 to 2.07 Å, lengthen by between 0.07 and 0.25 Å. The O moves 0.19 Å relative to those neighbours.", "At a charge of +1 it or the atoms near it can rearrange, but the best such structure that was found didn't come out stable: it has 6 O at 1.78 to 2.13 Å, where Si had 6 O at 1.72 to 1.88 Å, and lies 0.3 Å off the site, and one O atom has moved 0.8 Å off its site, and two O have formed a bond of 1.54 Å.", "These energies put the crystal 65 meV per atom above its competing phases of other formulas, so it is taken as level with them, which narrows the chemical potentials' range or fixes them.", "At a charge of 0 the defect can capture an electron from the conduction-band bottom, which frees 3.34 eV. The atoms then move, by 2.4 amu^½ Å in mass-weighted distance, and give 1.34 eV to phonons, so the emission peaks at 2.00 eV. Of that relaxation, 0.36 eV is the correction for the cell's size, mostly for the ions' polarisation beyond it. The motion and its forces are only those within the cell. By the forces that set off that motion, the phonons' mean energy is 68 meV, and so the Huang–Rhys factor is 20. That makes the band 0.71 eV wide at half its height in the cold, and 0.76 eV at 300 K. The two states' parabolas cross 0.75 eV up, which is the classical barrier to capture without light. Any error in HSE06's gap passes into these energies. Stiff modes rule the phonons' mean energy, so the Huang–Rhys factor is a lower bound. In our tests in GaN, this method's emission peaks were 0.15 to 0.9 eV too low.", "By this method a hole also traps itself in the perfect crystal, by 0.70 eV, so no more than the rest of its depth binds it to the defect.", "O₂ is taken as no richer than at 1000 K and 1 bar, and all else is at 0 K. With the Fermi level less than 2.68 eV below the conduction-band bottom its energy is below zero, so it would form until it had pushed the Fermi level back. No growth is in equilibrium with so unstable a crystal. Its own atoms' chemical potentials are on average 0.07 eV higher than those that are used, and one element's may be many times that, which would shift the formation energies, but not the levels.", "Only the nearest neighbours are listed, so longer bonds may be left out. HSE06 often makes so wide a gap too narrow, by a few tenths of an eV or, in the widest, by over 2 eV, so levels may lie further from one edge or both than is given, and one just inside the true gap may be missed. The edges' error also passes into the formation energies of charged states, and of those with a shallow or localised carrier.", "With two or more holes, this defect may have a lower structure than the search found, since two O atoms can then bond, and not every pair was tried. So the values that this is likeliest to change aren't given, and the others are for the structures that were found."]}, "run_times": {"this_property": ["Our DFT code, r²SCAN single point (13 atoms, 81 k-points): 6 s on 4 vCPUs (AMD EPYC).", "Our DFT code, HSE06 single point with band energies (13 atoms, 48 k-points, bands at 1 k-point): 34 s on 16 vCPUs (AMD EPYC).", "Our DFT code, r²SCAN single point with band energies (13 atoms, 144 k-points, bands at 4 k-points): 9 s on 4 vCPUs (AMD EPYC).", "Our DFT code, r²SCAN DFPT Γ-point phonons, permittivity and Born charges with their ground state (13 atoms, 81 k-points, further k-points of its own for the field's response): 24 s on 16 vCPUs (AMD EPYC).", "pydefect, finite-size charge corrections, 14 runs: 2 to 4 s each on 4 vCPUs (AMD EPYC), summing to 37 s.", "Our DFT code, r²SCAN single point, 5 runs (78 atoms, 1 k-point): from 22 s to 41 s (spin-polarised) on 4 vCPUs (Intel Xeon), summing to 2.3 min.", "Our DFT code, r²SCAN single point with band energies (13 atoms, 144 k-points, bands at 16 k-points): 25 s on 4 vCPUs (Intel Xeon).", "Its runs, timed or not, include those on the perfect crystal, and any on an element, but not those behind its hull of competing phases."]}}